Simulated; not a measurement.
{"formula": "Y3Cu3Sb4", "space_group": "I-43d", "property": "point defect", "of": {"defect": "interstitial H"}, "method": {"name": "DD-RSH-CAM supercell at one k-point, with the atoms held where r²SCAN left them after a search in PBEsol, and corrected for its size", "program": "VASP 6.6.1, with our DFT code for the band gap and the permittivities, and pydefect 0.10.1 for the correction", "known_error": "Hydrogen's levels were 0.13 eV from measured ones on average in eight semiconductors."}, "notes": ["Those differ slightly, which adds to the error of any difference between the runs, and can by itself fail a check.", "Charges from +1 to −1 were calculated, in a supercell of 60 atoms whose images lie 9.6 Å apart. There, at one mean-value k-point, away from Γ, VASP relaxed eleven defect structures with PBEsol, and then, with r²SCAN, the best at each charge that the defect held. A relaxation stops, often at its first step in the second functional, once it is predicted to gain under 4 meV more in the first or 8 meV in the second, and that gain is counted. One that runs out of steps may have up to 50 meV left. The size correction (after Kumagai and Oba) uses a static permittivity of 28, from our DFT code's perturbation theory with r²SCAN. That functional gives this crystal a direct gap of only 0.48 eV, so the permittivity is a rough one, from a coarse k-mesh that avoids the points of high symmetry.", "Only its likeliest places were calculated, so a lower one may have been missed. Only the nearest neighbours are listed, so longer bonds may be left out.", "A shallow level's depth isn't the hybrid's own, since the model takes its mass and permittivity from the study in r²SCAN."], "caution": "The crystal's structure or ground state is in some doubt; see the notes after the results.", "structure": {"cell": {"a": 9.569}, "sites": [["Y", "12a", 0.375, 0, 0.25], ["Cu", "12b", 0.875, 0, 0.25], ["Sb", "16c", 0.0782, 0.0782, 0.0782]], "relaxed_in": "r²SCAN", "starting_structure": "a calculated one from the Materials Project"}, "values": {"host_band_gap_eV": 0.42, "stable_charges": [1, 0], "transition_levels": [{"charges": "+1/0", "above_valence_band_eV": 0.42, "below_conduction_band_eV": 0.0, "kind": "shallow donor"}]}, "ground_state": {"method": "r²SCAN", "program": "our DFT code", "energy_above_hull_meV_per_atom": 8, "magnetic_order": "none"}, "notes_on_the_results": {"notes": ["VASP then ran DD-RSH-CAM on three of the defect's structures and on the perfect cell, with the atoms held. Those are the states that were stable in r²SCAN or might become so, and the hybrid hasn't tested any other charge. The valence-band top is the perfect cell's highest level, moved by r²SCAN's step from its k-point to the true top, and the gap of 0.4 eV is DD-RSH-CAM's by our DFT code. These values leave out spin–orbit coupling, which narrows the ground state's gap by 0.09 eV. DD-RSH-CAM's share of exact exchange falls from 100% at short range to 4% at long range, which is the inverse of the crystal's electronic permittivity, and is half way between at 0.4 Å. In our tests DD-RSH-CAM gives Cu₂O its measured gap, but makes those of CuCl, CuBr and CuI 0.5 to 0.8 eV too wide.", "As the Fermi level rises through the gap, the defect's charge goes from +1 to 0. (+1/0) is shallow: no deeper state of its electron was found, and a hydrogen-like model with a calculated band mass of 0.29 free-electron masses binds it by under 0.01 eV. No negative state was found to be stable in the gap (though the crossing (+1/−1) lies only 0.16 eV inside the conduction band).", "Counting from the valence-band top, the study from r²SCAN's energies, in HSE06's gap of 0.6 eV, has (+1/0) shallow, under 0.01 eV from the conduction-band bottom by a hydrogen-like model.", "At a charge of +1, it has 1 Sb at 1.83 Å.", "The remaining notes are on the crystal's structure and ground state.", "In r²SCAN, a gap as narrow as this crystal's is often half the real one, or less."]}, "run_times": {"this_property": ["Our DFT code, r²SCAN DFPT permittivity and Born charges with their ground state (20 atoms, 5×5×5 k-mesh, further k-points of its own for the field's response): 1.7 min on 16 vCPUs (AMD EPYC).", "Our DFT code, RPA@r²SCAN dielectric matrix at one q-point with its ground state (20 atoms, 1 k-point, 1,828 empty bands, 150 eV screening cutoff): 60 s on 16 vCPUs (AMD EPYC).", "Our DFT code, DD-RSH-CAM single point (20 atoms, 32 k-points): 2.7 min on 16 vCPUs (AMD EPYC).", "Our DFT code, DD-RSH-CAM's screened stand-in single point with band energies (20 atoms, 32 k-points, bands at 1 k-point): 3.3 min on 16 vCPUs (AMD EPYC).", "Our DFT code, r²SCAN single point (20 atoms, 3×3×3 k-mesh): 8 s on 4 vCPUs (Intel Xeon 6975P-C).", "Our DFT code, HSE06 single point with band energies (20 atoms, 32 k-points, bands at 1 k-point): 2.5 min on 16 vCPUs (AMD EPYC).", "Our DFT code, r²SCAN single point with band energies (20 atoms, 4×4×4 k-mesh, bands at 4 k-points): 22 s on 4 vCPUs (AMD EPYC).", "Our DFT code, r²SCAN DFPT permittivity and Born charges with their ground state (20 atoms, 3×3×3 k-mesh): 4.9 min on 16 vCPUs (AMD EPYC).", "Our DFT code, r²SCAN DFPT Γ-point phonons with their ground state (20 atoms, 3×3×3 k-mesh): 21 min on 16 vCPUs (AMD EPYC).", "pydefect, finite-size charge corrections, 13 runs: 2 to 4 s each on 4 vCPUs, summing to 33 s.", "Its runs, timed or not, include those on the perfect crystal, and the semilocal search for the defect's structures."]}}